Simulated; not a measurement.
{"formula": "Ga2AlAsTe3", "space_group": "Cm", "property": "surface energy and band edges", "of": {"face": "(0 0 1)", "terminations": ["half a plane of Ga, with Te at 0.09 Å beneath it as cut", "half a plane of Ga, with Te at 1.48 Å beneath it as cut"]}, "method": {"name": "r²SCAN+rVV10 on a slab, with HSE06 for the band edges that are marked so", "program": "dft", "known_error": "In our tests on ten faces, ionisation energies were on average 0.4 eV off in HSE06 and 0.8 in r²SCAN, and up to 1.1 and 1.7 too low (MgO), and seven faces' affinities 0.3 and 0.4 eV off on average, and up to 0.9 and 1.2; the surface energy is untested."}, "notes": ["The cut leaves half of one plane on each side, and a face that ends in a whole plane can have very different values.", "The cut breaks 5.3 Ga–Te (2.62 to 2.66 Å) and 1.8 Ga–As (2.46 Å) bonds per nm², for the two new faces together.", "The slab's two sides differ, so its energy and stress are their means, and any pair of numbers is in the order of the terminations.", "The slab is bare and stoichiometric. A learned potential (PET-OMat) chose its cut and starting positions, from which r²SCAN+rVV10 relaxed it, with its middle held. A reconstruction may have been missed.", "The values leave out spin–orbit coupling."], "caution": "Some of these results are doubtful; see the notes after them.", "values": {"mean_surface_energy_J_per_m2": 0.5, "ionisation_energy_eV": [5.09, 4.59], "electron_affinity_eV": [4.62, 4.12], "ionisation_energy_hse06_eV": [5.33, 4.81], "electron_affinity_hse06_eV": [4.5, 3.97], "mean_tensile_surface_stress_averaged_over_directions_N_per_m": 0.0, "outer_atoms_move_out_from_slab_middle_A": [{"Ga": -2.1}, {"Ga": -1.86}]}, "structure": {"cell": {"a": 13.682, "b": 4.105, "c": 7.17, "beta": 99.07}, "sites": [["Ga", "2a", 0, 0, 0], ["Ga", "2a", 0.2523, 0, 0.7583], ["Al", "2a", 0.4989, 0, 0.5317], ["As", "2a", 0.0681, 0, 0.7024], ["Te", "2a", 0.311, 0, 0.4396], ["Te", "2a", 0.5772, 0, 0.2088], ["Te", "2a", 0.8075, 0, 0.9878]], "relaxed_in": "r²SCAN+rVV10", "starting_structure": "a calculated one, made by putting other elements into a structure from the Materials Project or the Crystallography Open Database and relaxing it with the learned potential PET-OMat", "slab": {"atoms": 42, "thickness_A": 21.2, "surface_cell": {"a": 7.14, "b": 8.21, "gamma": 73.3}}}, "ground_state": {"method": "r²SCAN+rVV10", "program": "dft", "energy_above_hull_meV_per_atom": 23, "magnetic_order": "none"}, "notes_on_the_results": {"notes": ["Relaxing forms new Ga–Te bonds of 2.66 Å in place of severed ones.", "It moves Ga atoms by up to 2.5 Å, so the values are of a face that has rearranged, and may no longer end as it was cut.", "The remaining notes are on the crystal's structure and ground state.", "In r²SCAN+rVV10, a gap as narrow as this crystal's is often half the real one, or less."]}, "run_times": {"this_property": ["The learned potential PET-OMat, first guess at the structure, which DFT may not use (7 atoms): 12 s on 4 vCPUs (Intel Xeon).", "The learned potential PET-OMat, screening and relaxations of candidate slabs, 3 runs (at most 128 atoms): from 40 s (1 face) to 4.6 min (15 faces) on 16 vCPUs (AMD EPYC), summing to 6.0 min.", "r²SCAN+rVV10 relaxation in a fixed cell, 6 runs (cell with vacuum): from 21 s (14 atoms, 24 k-points, 6 steps) to 95 s (35 atoms, 8 k-points, 6 steps) on 16 vCPUs (AMD EPYC), summing to 5.4 min.", "r²SCAN+rVV10 single point, 16 runs: from 13 s (21 atoms, 28 k-points, cell with vacuum) to 3.2 min (42 atoms, 56 k-points, cell with vacuum) on 16 vCPUs, summing to 12 min.", "r²SCAN+rVV10 single point, 3 runs: from 25 s (14 atoms, 15 k-points, cell with vacuum) to 26 s (7 atoms, 140 k-points) on 4 vCPUs (AMD EPYC), summing to 77 s.", "r²SCAN+rVV10 single point, 3 runs: from 23 s (7 atoms, 204 k-points) to 2.6 min (28 atoms, 16 k-points, cell with vacuum) on 4 vCPUs, summing to 3.7 min.", "r²SCAN+rVV10 single point, 2 runs (7 atoms, 1,120 k-points): 39 to 54 s each on 16 vCPUs.", "r²SCAN+rVV10 single point with band energies, 2 runs (cell with vacuum): 70 s (42 atoms, 16 k-points, bands at 20 k-points) and 1.9 min (56 atoms, 12 k-points, bands at 17 k-points) on 16 vCPUs (AMD EPYC).", "r²SCAN+rVV10 single point with band energies, 2 runs (7 atoms, bands at 1 k-point): 15 s (80 k-points) and 15 s (96 k-points) on 4 vCPUs (AMD EPYC).", "HSE06 single point with band energies (7 atoms, 80 k-points, bands at 3 k-points): 26 s on 16 vCPUs (AMD EPYC).", "HSE06 single point, 3 runs (cell with vacuum): from 32 s (14 atoms, 15 k-points) to 2.6 min (35 atoms, 6 k-points) on 16 vCPUs (AMD EPYC), summing to 4.6 min.", "r²SCAN+rVV10 relaxation in a fixed cell (28 atoms, 12 k-points, cell with vacuum, 5 steps): 5 s on one H100 GPU.", "Together these used 9.3 vCPU-hours and 5 s of an H100.", "These runs were for 5 cuts of its faces together."]}}